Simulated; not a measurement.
{"formula": "TaO(PO4)", "space_group": "P4/n", "property": "infrared spectrum", "method": {"name": "r²SCAN, from the harmonic vibrations at Γ and the Born charges", "program": "dft", "known_error": "In our tests of r²SCAN on 200 measured infrared and Raman lines of 41 crystals, half of the frequencies were within 1.6% and nine in ten within 7%, soft ones worst, but no intensity was compared with a measurement."}, "notes": ["By symmetry, the optical modes are 5Ag + 4Bg + 6Eg, seen in Raman spectra alone; 5Au + 5Eu, seen in infrared spectra alone; and 3Bu, seen in neither.", "Only a few kinds of bond are examined in naming a mode's motion, so it may also stretch others.", "The lines are at their harmonic, transverse frequencies. Stability away from Γ wasn't calculated. Intensities are areas, averaged over directions and for a mole of the formula as it's written. A relative one has the largest as 100, and is null where symmetry forbids the line. Brackets give the direction of the field that is absorbed. Only the main shares of the kinetic energy are given.", "The values leave out spin–orbit coupling.", "The remaining notes are on the crystal's structure and ground state.", "In a wide-gap oxide of Ti, V, Nb, Ta, Mo or W, the gap in r²SCAN is typically 0 to 15% below the measured edge of absorption, by our tests."], "caution": "The crystal's structure or ground state is in some doubt; see the notes after the results.", "values": {"infrared_active_lines": 10, "strongest_line_cm-1": 1024, "its_intensity_km_per_mol": 5145, "total_intensity_km_per_mol": 10063, "highest_polar_longitudinal_frequency_cm-1": 1238, "lines": [{"frequency_cm-1": 43, "symmetry": "Ag", "relative_intensity": null, "raman_active": true, "kinetic_energy": "O 99%", "motion": "turns PO₄ groups"}, {"frequency_cm-1": 88, "symmetry": "Eg", "relative_intensity": null, "raman_active": true, "kinetic_energy": "Ta 77%, O 18%"}, {"frequency_cm-1": 122, "symmetry": "Ag", "relative_intensity": null, "raman_active": true, "kinetic_energy": "Ta 94%"}, {"frequency_cm-1": 161, "symmetry": "Bg", "relative_intensity": null, "raman_active": true, "kinetic_energy": "O 69%, P 31%", "motion": "shifts PO₄ groups"}, {"frequency_cm-1": 212, "symmetry": "Au (∥ c)", "relative_intensity": 4, "raman_active": false, "kinetic_energy": "O 47%, Ta 34%, P 20%", "motion": "shifts PO₄ groups"}, {"frequency_cm-1": 213, "symmetry": "Eg", "relative_intensity": null, "raman_active": true, "kinetic_energy": "O 87%", "motion": "turns PO₄ groups"}, {"frequency_cm-1": 222, "symmetry": "Eu (⊥ c)", "relative_intensity": 5, "raman_active": false, "kinetic_energy": "O 81%"}, {"frequency_cm-1": 277, "symmetry": "Eu (⊥ c)", "relative_intensity": 21, "raman_active": false, "kinetic_energy": "O 84%, Ta 16%"}, {"frequency_cm-1": 279, "symmetry": "Eg", "relative_intensity": null, "raman_active": true, "kinetic_energy": "O 87%"}, {"frequency_cm-1": 279, "symmetry": "Bu", "relative_intensity": null, "raman_active": false, "kinetic_energy": "O 100%", "motion": "turns PO₄ groups"}, {"frequency_cm-1": 359, "symmetry": "Eu (⊥ c)", "relative_intensity": 12, "raman_active": false, "kinetic_energy": "O 96%"}, {"frequency_cm-1": 377, "symmetry": "Au (∥ c)", "relative_intensity": 0, "raman_active": false, "kinetic_energy": "O 100%", "motion": "bends PO₄ groups"}, {"frequency_cm-1": 383, "symmetry": "Eg", "relative_intensity": null, "raman_active": true, "kinetic_energy": "O 89%"}, {"frequency_cm-1": 460, "symmetry": "Bg", "relative_intensity": null, "raman_active": true, "kinetic_energy": "O 100%", "motion": "bends PO₄ groups"}, {"frequency_cm-1": 464, "symmetry": "Bu", "relative_intensity": null, "raman_active": false, "kinetic_energy": "O 100%", "motion": "bends PO₄ groups"}, {"frequency_cm-1": 472, "symmetry": "Ag", "relative_intensity": null, "raman_active": true, "kinetic_energy": "O 99%", "motion": "bends PO₄ groups"}, {"frequency_cm-1": 571, "symmetry": "Eu (⊥ c)", "relative_intensity": 0, "raman_active": false, "kinetic_energy": "O 51%, P 43%", "motion": "bends PO₄ groups"}, {"frequency_cm-1": 589, "symmetry": "Eg", "relative_intensity": null, "raman_active": true, "kinetic_energy": "O 59%, P 34%", "motion": "bends PO₄ groups"}, {"frequency_cm-1": 612, "symmetry": "Bg", "relative_intensity": null, "raman_active": true, "kinetic_energy": "O 62%, P 38%", "motion": "bends PO₄ groups"}, {"frequency_cm-1": 620, "symmetry": "Au (∥ c)", "relative_intensity": 17, "raman_active": false, "kinetic_energy": "O 58%, P 42%", "motion": "bends PO₄ groups"}, {"frequency_cm-1": 670, "symmetry": "Ag", "relative_intensity": null, "raman_active": true, "kinetic_energy": "O 96%", "motion": "stretches Ta–O"}, {"frequency_cm-1": 673, "symmetry": "Au (∥ c)", "relative_intensity": 27, "raman_active": false, "kinetic_energy": "O 94%", "motion": "stretches Ta–O"}, {"frequency_cm-1": 1007, "symmetry": "Bg", "relative_intensity": null, "raman_active": true, "kinetic_energy": "O 70%, P 30%", "motion": "stretches P–O antisymmetrically"}, {"frequency_cm-1": 1024, "symmetry": "Eu (⊥ c)", "relative_intensity": 100, "raman_active": false, "kinetic_energy": "O 62%, P 38%", "motion": "stretches P–O antisymmetrically"}, {"frequency_cm-1": 1028, "symmetry": "Eg", "relative_intensity": null, "raman_active": true, "kinetic_energy": "O 60%, P 40%", "motion": "stretches P–O antisymmetrically"}, {"frequency_cm-1": 1095, "symmetry": "Bu", "relative_intensity": null, "raman_active": false, "kinetic_energy": "O 100%", "motion": "stretches P–O symmetrically"}, {"frequency_cm-1": 1119, "symmetry": "Ag", "relative_intensity": null, "raman_active": true, "kinetic_energy": "O 100%", "motion": "stretches P–O symmetrically"}, {"frequency_cm-1": 1181, "symmetry": "Au (∥ c)", "relative_intensity": 10, "raman_active": false, "kinetic_energy": "O 75%, P 25%", "motion": "stretches P–O antisymmetrically"}]}, "structure": {"origin_choice": 2, "cell": {"a": 6.447, "c": 3.998}, "sites": [["Ta", "2c", 0.25, 0.25, 0.2677], ["P", "2a", 0.25, 0.75, 0], ["O", "2c", 0.25, 0.25, 0.7206], ["O", "8g", 0.0557, 0.738, 0.7821]], "relaxed_in": "r²SCAN", "starting_structure": "a calculated one from the Materials Project"}, "ground_state": {"method": "r²SCAN", "program": "dft", "energy_above_hull_meV_per_atom": 20, "magnetic_order": "none"}, "notes_on_the_results": {"notes": ["The Born charges, as means over directions and each element's atoms, are 6.66 for Ta, 4.74 for P and −2.28 for O. A line's dipole needn't follow from the mean Born charges, since their principal values run from 3.46 to 5.38 for P and from −5.37 to −1.02 for O.", "The remaining notes are on the crystal's structure and ground state.", "The crystal lies 20 meV per atom above another structure of this formula, one from the Materials Project in space group Pnma."]}, "run_times": {"this_property": ["r²SCAN DFPT Γ-point phonons, permittivity and Born charges with their ground state (14 atoms, 54 k-points, further k-points of its own for the field's response): 22 s on 16 vCPUs (AMD EPYC)."]}}